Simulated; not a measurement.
{"formula": "C6H5N2NaO6", "space_group": "C2", "property": "effective masses", "method": {"name": "r²SCAN+rVV10 without spin–orbit coupling or phonons, as the bare bands' conductivity masses, averaged over each edge's carriers at 300 K", "program": "The DFT code and BoltzTraP2 26.3.1"}, "notes": ["A carrier's mass is the harmonic mean over directions.", "The distance to the next band is the least at one k-point, among the states within 0.1 eV of the edge.", "A density-of-states mass gives the effective density of states at 300 K, and can lie under the conductivity mass where a band isn't parabolic.", "Values are capped at 50 mₑ. A heavier mass is only rough, and the interpolation's noise can make it far too light.", "Coordinates of k are in the reciprocal axes of the conventional cell.", "The remaining notes are on the crystal's structure and ground state.", "The gap in r²SCAN+rVV10 is typically 20 to 30% too narrow, by our tests."], "caution": "Some of these results are doubtful; see the notes after them.", "values": {"electron_mass_mₑ": 16, "electron_masses_by_direction_mₑ": {"at 8° from c": 12, "at 8° from the normal to the bc plane": 15, "along b": 34}, "electron_mass_within_layers_mₑ": 13, "electron_density_of_states_mass_mₑ": 9.0, "effective_density_of_conduction_states_at_300_K_per_cm3": 6.8e+20, "conduction_bottom_at": "zone-boundary point k = (1, 0, −0.5)", "distance_to_the_next_conduction_band_eV": 0.09, "hole_mass_mₑ": 3.5, "hole_masses_by_direction_mₑ": {"along c": 1.2, "along b": "over 50", "normal to the bc plane": "over 50"}, "hole_mass_within_layers_mₑ": 2.4, "hole_density_of_states_mass_mₑ": 6.8, "effective_density_of_valence_states_at_300_K_per_cm3": 4.5e+20, "valence_top_at": "Γ", "distance_to_the_next_valence_band_eV": 0.0}, "structure": {"cell": {"a": 19.81, "b": 11.339, "c": 3.466, "beta": 94.36}, "sites": [["Na", "2a", 0, -0.0006, 0], ["Na", "2a", 0, 0.4106, 0], ["C", "4c", 0.137, 0.011, 0.6155], ["C", "4c", 0.1598, 0.8918, 0.5487], ["C", "4c", 0.1883, 0.087, 0.7947], ["C", "4c", 0.2265, 0.8572, 0.6204], ["C", "4c", 0.2264, 0.4386, 0.2339], ["C", "4c", 0.2458, 0.5533, 0.1346], ["O", "2b", 0, 0.2633, 0.5], ["O", "2b", 0, 0.554, 0.5], ["O", "4c", 0.0604, 0.8281, 0.2259], ["O", "4c", 0.0769, 0.0466, 0.5423], ["O", "4c", 0.1174, 0.4711, 0.9909], ["O", "4c", 0.1251, 0.6988, 0.5263], ["O", "4c", 0.1395, 0.3082, 0.3037], ["N", "4c", 0.1123, 0.8015, 0.4244], ["N", "4c", 0.1572, 0.404, 0.1733], ["H", "4c", 0.0391, 0.6057, 0.5028], ["H", "4c", 0.0388, 0.2107, 0.5058], ["H", "4c", 0.1717, 0.1743, 0.8698], ["H", "4c", 0.2076, 0.6124, 0.0043], ["H", "4c", 0.2415, 0.7676, 0.5604]], "relaxed_in": "r²SCAN+rVV10", "starting_structure": "a measured one from the Crystallography Open Database"}, "ground_state": {"method": "r²SCAN+rVV10", "program": "dft", "energy_above_hull_meV_per_atom": 485, "magnetic_order": "none"}, "notes_on_the_results": {"notes": ["Holes, whose edge lies at Γ: 1.19 mₑ along c, 64 along b and 210 normal to the bc plane, with a harmonic mean of 3.49. Within the layers the mass runs from 1.19 mₑ along c to 210 normal to the bc plane, with a harmonic mean of 2.37, or 2.33 with the heavier counted as 50. Their density-of-states mass, with all bands and valleys, is 6.81 mₑ. At the edge's own wavevector, the next band lies 0.04 eV lower. Among the states within 0.1 eV of the edge, that vertical distance falls to zero."], "on_the_method": {"known_error": "We have no test on bands as narrow as its electrons' and holes', whose masses depend strongly on the functional, and whose real carriers often hop as small polarons."}}, "run_times": {"this_property": ["r²SCAN+rVV10 single point with band energies, 6 runs (40 atoms, 24 k-points): from 12 s (bands at 1 k-point) to 75 s (bands at 320 k-points) on 16 vCPUs (AMD EPYC), summing to 3.7 min.", "BoltzTraP2, band interpolation and Boltzmann transport (40 atoms, 6 bands, 306 irreducible k-points): 5 s on 4 vCPUs (Intel Xeon).", "Together these used 59 vCPU-minutes."]}}